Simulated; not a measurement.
{"formula": "CsBa2NpI8", "space_group": "P2/m", "property": "relaxed structure and formation energy", "method": {"name": "r²SCAN+U (U = 1 eV on Np)", "program": "dft", "known_error": "On 18 oxides and halides of Np and Pu in our tests, each left out of the fit of its elements' energies, it missed measured formation enthalpies by 0.04 eV per atom on average, but, partly against estimated enthalpies, it put some halides 0.05 to 0.27 too low."}, "notes": ["A learned potential took the relaxation's first steps, and DFT finished it. No distortion of lower symmetry was looked for, except any that an order of spins or orbitals brings, so the crystal may be unstable against one.", "The values with spin–orbit coupling rest on a further run, with no atom moved and the spins started along c. All the others leave it out.", "The hull is built from a list of measured and predicted phases of these elements, in the same method. Most of those were relaxed by a learned potential and then loosely by DFT, which in a few left the potential's cell as it was.", "The energies of the metals with a U, and of O₂, F₂ and Cl₂, each have a shift that is fitted to measured formation enthalpies.", "In our tests on halides, partly against estimated enthalpies, the method favoured trivalent Np too much, by up to 0.25 eV per atom, which bears on the energy above the hull.", "A label such as I1 counts that element's sites, in the structure's order.", "The formation energy is relative to bcc Cs, bcc Ba, Np's fitted energy and solid I₂.", "Our list of phases has no other structure of this formula, so none was compared.", "The moments on neptunium are the spins alone, without the orbital moment, which opposes the spin and is usually as large or larger. The real moments on neptunium, and their order, may be quite different, or they may vanish.", "Neptunium has no stable isotope, so this crystal is radioactive.", "The formation energy isn't corrected for spin–orbit coupling.", "In our tests on NpO₂ and PuO₂, the gap in r²SCAN+U was 0.9 to 1.4 eV too narrow (against the measured gaps in McCleskey et al., J. Appl. Phys. 113, 013515, 2013).", "With spin–orbit coupling a gap in r²SCAN+U is usually too narrow, so it needn't be nearer the real one than the gap without.", "r²SCAN+U can choose the wrong magnetic order, or give one to a crystal that really has none."], "caution": "Some of these results are doubtful; see the notes after them.", "structure": {"cell": {"a": 7.797, "b": 10.639, "c": 7.855, "beta": 90.3}, "sites": [["Cs", "1a", 0, 0, 0], ["Ba", "2l", 0.5, 0.2516, 0.5], ["Np", "1b", 0, 0.5, 0], ["I", "2m", 0.2519, 0, 0.3993], ["I", "2n", 0.238, 0.5, 0.3338], ["I", "4o", 0.2444, 0.2937, 0.8567]], "relaxed_in": "r²SCAN+U (U = 1 eV on Np)", "before_relaxation": {"source": "a calculated one from the Alexandria database", "space_group": "P2/m", "cell": {"a": 7.839, "b": 10.678, "c": 7.962, "beta": 90.06}, "sites": [["Cs", "1a", 0, 0, 0], ["Ba", "2l", 0.5, 0.2523, 0.5], ["Np", "1b", 0, 0.5, 0], ["I", "2m", 0.2564, 0, 0.3926], ["I", "2n", 0.243, 0.5, 0.3224], ["I", "4o", 0.2386, 0.2959, 0.8513]]}}, "values": {"formation_energy_eV_per_atom": -1.771, "energy_above_hull_meV_per_atom": 73, "band_gap_eV": 2.69, "gap_is_direct": false, "least_direct_gap_eV": 2.71, "density_g_per_cm3": 4.23, "volume_Å3_per_atom": 54.3, "magnetic_order": "ferromagnetic", "kind_of_order_is_decided_in_this_method": false, "net_moment_μB_per_formula_unit": 4.0, "band_gap_with_spin_orbit_eV": 2.56, "dimensions_of_bonding": 3, "is_polar": false, "nearest_neighbours_Å": {"Np–I": 3.12, "Ba–I": 3.39, "Cs–I": 3.69}, "neighbours": {"Cs": "6 I (2 at 3.69 and 4 at 3.83 Å) [CsI₆ octahedron, angles 71 to 109°]", "Ba": "6 I (2 at 3.39, 2 at 3.48 and 2 at 3.58 Å) [BaI₆ octahedron, angles 76 to 104°]", "Np": "6 I (4 at 3.12 and 2 at 3.20 Å) [NpI₆ octahedron, angles 87 to 93°]", "I1": "2 Ba at 3.39 Å and 1 Cs at 3.69 Å", "I2": "1 Np at 3.20 Å and 2 Ba at 3.58 Å", "I3": "1 Np at 3.12 Å, 1 Ba at 3.48 Å and 1 Cs at 3.83 Å"}, "lowest_mixture_of_other_formulas": [{"formula": "CsBa2I5", "space_group": "P2_1/c", "share_of_atoms": 0.667, "formation_energy_eV_per_atom": -2.04, "structure_is_by_analogy": true}, {"formula": "NpI3", "space_group": "Cmcm", "share_of_atoms": 0.333, "formation_energy_eV_per_atom": -1.453, "structure_is_from": "the Materials Project"}], "energy_above_that_mixture_meV_per_atom": 73}, "notes_on_the_results": {"notes": ["Through its 6 I, Ba shares edges with 2 Ba, and corners with 4 Np. Through its 6 I, Np shares corners with 8 Ba. That count leaves out Cs.", "The magnetic order is undecided, since the lowest states are too close to rank with confidence. The spins lie 7.8 Å or more apart and hardly couple, so they would be paramagnetic at all but the lowest temperatures.", "Occupations of the f shells' natural orbitals, out of 1 for each spin, with U = 1 eV on Np: Np, majority 1.00 × 4, 0.04 × 2, 0.01 and minority 0.03 × 2, 0.02, 0.01 × 3, 0.00. These 5f orbitals are found without spin–orbit coupling, which would mix them, so the real states are combinations of them.", "The electrons with a U may settle in several states, and this is the lowest that a search found in this cell.", "The band gap is indirect, from Γ to the zone-boundary point k = (0, 0.5, 0.5). Both edges of the gap belong to the majority spin. The least direct gap within one spin lies at Γ. Here k is in the reciprocal axes of the conventional cell."]}, "run_times": {"relaxation_and_ground_state": ["The learned potential PET-OMat, first guess at the structure, which DFT may not use (12 atoms): 11 s on 4 vCPUs (AMD EPYC).", "r²SCAN+U single point, 14 runs (spin-polarised): from 30 s (12 atoms, 12 k-points, light settings) to 83 s (12 atoms, 16 k-points) on 4 vCPUs (AMD EPYC), summing to 11 min.", "r²SCAN+U single point, 2 runs (24 atoms, 8 k-points, spin-polarised, light settings): 31 to 46 s each on 16 vCPUs.", "r²SCAN+U search for the lowest filling of the orbitals, 2 runs (12 atoms, 4 k-points, spin-polarised, light settings): 31 to 36 s each on 4 vCPUs (AMD EPYC).", "r²SCAN+U relaxation, 4 runs (spin-polarised): from 1.8 min (12 atoms, 64 k-points, 2 steps) to 23 min (24 atoms, 32 k-points, 2 steps) on 16 vCPUs, summing to 38 min.", "r²SCAN+U single point with band energies, 3 runs (12 atoms, spin-polarised): from 28 s (12 k-points, bands at 13 k-points) to 3.3 min (64 k-points, bands at 56 k-points) on 16 vCPUs, summing to 4.9 min.", "r²SCAN+U+SOC single point with band energies, 2 runs (12 atoms, 12 k-points): 2.3 min (bands at 13 k-points) and 33 min (with a search for the band edges over many further k-points) on 16 vCPUs.", "Together these used 22 vCPU-hours."]}}